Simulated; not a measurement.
{"material": "amorphous SiO₂/largely crystalline HfO₂ with an oxide layer of 75% Pm and 25% Lu", "family": "dipole layers between amorphous silica and largely crystalline hafnia", "design": {"dopant": "Pm", "codopant": "Lu", "share": 25}, "added_cations_1e14_per_cm2": {"Lu": 1.81, "Pm": 5.44}, "method": "Learned potentials made this structure. NEP89 quenched the two films, and PET-MAD relaxed them, and then, with every mass set to 25 u, melted the middle of the stack at 5000 K, held it at 3200 K for 4.5 ps, cooled it to 1400 K in 9 ps and then to 100 K, and relaxed it. r²SCAN in our DFT code at 500 eV (PAW, Γ point, dipole correction) then relaxed it for up to 12 steps, towards 0.12 eV/Å. Atoms tagged 0 stayed where the potentials put them, and those tagged 2 moved as one body. The undoped stacks' and crystalline oxides' values were calculated beforehand in our DFT code, with the same PAW files. A threshold shift is the vacuum step of a blank, which is the same stack with a layer of HfO₂, less this stack's. The learned potential is poor for open 4f shells, so it melted La in place of Pm, and only the DFT relaxation tells the two apart. There Pm is trivalent, with its 4f electrons held in the core, so their levels are left out of the gap.", "check_against_measurements": "This method missed its check: for six elements, differences between mean shifts were 0.32 V off, where 0.25 was allowed and predicting no change gives 0.44. That supports a large change's direction, and not its size. The other quantities are unchecked. No measured shift was compared for Lu. No measured shift was compared for Pm.", "limits": "There is no silicon channel, gate metal or fixed charge, and the layer was put at the interface by hand. The potentials have no explicit long-range electrostatics. PET-MAD's energies favour large dipoles more than r²SCAN's do, so it probably exaggerates differences between layers. The slab's free faces can set its gap. The melt's height is fixed by an assumed volume for each oxide, which the added thickness mostly repeats.", "note": "This is one small glass. Its step scatters from glass to glass by 0.6 to 1.2 V, depending on the layer, so only the mean of many is a prediction. A state's shares are as our DFT code divides it among the atoms, and another division would give other shares.", "caution": "Some of these results are doubtful; see the notes after them.", "zero_of_the_shifts": "The blank only adds HfO₂ to HfO₂, which should shift nothing, yet its vacuum step lies 0.26 ± 0.05 V from that of the stack with no layer, for an unknown cause. So the zero of these shifts is unsure by about that much, and those from the blank were mostly more negative than the measured ones.", "threshold_shift_of_all_cells_V": {"mean": -0.465, "standard_error": 0.071, "cells": 128, "mean_from_the_stack_with_no_layer": -0.201}, "r2SCAN": {"vacuum_step_hafnia_less_silica_eV": 0.053, "slab_gap_eV": 4.033, "highest_filled_state_shares": {"O": 0.95, "Si": 0.0, "Hf": 0.05, "Lu": 0.0, "Pm": 0.0}, "lowest_empty_state_shares": {"O": 0.69, "Si": 0.2, "Hf": 0.04, "Lu": 0.01, "Pm": 0.06}, "threshold_shift_V": -1.475, "largest_force_left_eV_per_angstrom": 0.118, "dopants": {"Lu": {"effective_coordination_number": 5.66, "oxygen_bond_angstrom": 2.254, "share_of_its_oxygens_on_Si": 0.25, "share_of_its_oxygens_on_Hf": 0.83}, "Pm": {"effective_coordination_number": 5.42, "oxygen_bond_angstrom": 2.366, "share_of_its_oxygens_on_Si": 0.46, "share_of_its_oxygens_on_Hf": 0.68}}, "Si_O_Si_bridges": 40, "oxygens_on_one_Si": 16, "O_O_bonds": 0}, "structure_from_the_learned_potentials": {"cell_angstrom": [10.5, 10.5, 29.0], "elements": "O O Si O O O O O O Si Si O Si Si Si O O O Si O O O Si O O O Si Si O O Si O O O Si O Si O O Si O O O O O Si O Si O Si Si O O Si Si Si O O O O O Si O O O O Si Si O O O O Hf Hf O Hf O O Hf O Hf O O Hf Hf O Hf O Hf O O O O O O Hf O O O O O Hf O Hf O O Hf Hf O O Hf O O O O O O O O O Hf O O O O Hf O O Hf Hf Hf O O Hf O Hf Hf O O O O O Hf O O Lu O O O Pm O Pm O Pm O O Pm O Pm O O O Lu Pm", "tags": "10000100011111010100010000011110100100011101110110011100100100010010101011121212111122212122221111112211112121212221212212112212111122222222112211111111111111111111", "positions_angstrom": [[5.137, 4.359, 10.041], [2.27, 1.735, 8.281], [4.449, 5.534, 6.083], [8.019, 7.15, 5.091], [8.524, 3.012, 6.315], [10.274, 5.388, 10.341], [5.318, 6.712, 5.342], [0.569, 9.319, 8.531], [6.514, 10.289, 7.581], [2.812, 0.696, 9.479], [1.564, 3.497, 11.441], [5.778, 8.883, 9.631], [0.208, 8.269, 17.267], [3.01, 7.4, 11.704], [6.81, 8.898, 8.398], [6.445, 4.961, 12.194], [5.598, 1.404, 5.718], [8.334, 9.043, 9.052], [6.651, 0.181, 5.983], [6.735, 7.722, 7.288], [9.37, 0.597, 7.734], [1.467, 4.522, 12.677], [8.494, 4.187, 7.428], [1.124, 5.967, 8.206], [9.398, 8.479, 6.782], [2.342, 7.92, 7.06], [1.857, 1.486, 6.693], [9.627, 3.868, 10.072], [4.237, 0.73, 10.342], [2.173, 4.365, 10.174], [7.558, 3.758, 12.342], [7.057, 4.287, 8.128], [0.168, 2.901, 10.843], [2.818, 5.676, 5.989], [5.484, 4.293, 8.473], [10.154, 9.302, 18.381], [4.62, 2.615, 6.216], [8.17, 0.663, 5.546], [8.886, 5.684, 7.012], [5.158, 6.956, 15.316], [4.164, 3.843, 12.568], [4.168, 6.26, 11.682], [1.88, 10.378, 6.461], [8.566, 4.337, 13.461], [6.938, 2.317, 12.742], [1.31, 5.713, 9.774], [4.791, 5.529, 7.678], [1.513, 0.661, 12.154], [3.745, 8.768, 11.264], [1.972, 9.331, 7.694], [1.638, 6.504, 6.74], [8.229, 3.705, 10.825], [1.869, 8.317, 17.247], [4.96, 4.866, 11.581], [9.27, 1.555, 6.411], [6.573, 7.714, 5.669], [1.906, 6.993, 10.534], [0.367, 1.914, 6.134], [4.869, 4.063, 5.483], [5.932, 10.2, 11.944], [4.868, 2.918, 7.817], [9.285, 6.987, 6.129], [3.149, 9.836, 8.686], [6.713, 6.472, 15.329], [9.59, 3.572, 8.456], [6.321, 9.27, 5.196], [4.948, 9.731, 10.762], [9.541, 9.507, 8.038], [1.648, 0.362, 10.548], [3.066, 2.214, 5.896], [8.806, 8.019, 13.267], [0.346, 6.641, 5.738], [4.595, 4.276, 19.812], [8.277, 4.662, 19.735], [10.117, 0.737, 20.181], [3.179, 0.879, 22.372], [3.532, 8.594, 19.43], [8.428, 9.971, 21.893], [3.3, 6.999, 18.278], [6.677, 7.566, 23.907], [8.347, 7.966, 15.241], [7.267, 8.51, 16.904], [4.941, 5.764, 18.439], [6.634, 2.069, 18.58], [10.178, 6.127, 22.383], [3.174, 4.753, 23.857], [8.432, 3.462, 23.48], [5.171, 0.342, 17.962], [4.93, 8.714, 23.478], [6.926, 6.119, 20.164], [1.43, 7.243, 22.091], [4.927, 1.998, 22.087], [4.929, 7.245, 22.089], [3.176, 10.003, 23.84], [7.926, 0.485, 17.847], [6.582, 6.963, 18.261], [6.464, 3.517, 20.031], [3.386, 2.788, 15.128], [6.573, 8.616, 19.454], [7.654, 9.988, 14.73], [10.177, 7.565, 23.906], [3.179, 6.126, 22.384], [10.203, 8.7, 15.773], [1.454, 4.674, 19.753], [3.108, 5.963, 20.2], [0.435, 3.707, 18.303], [6.678, 6.129, 22.381], [2.946, 4.47, 14.238], [10.182, 2.313, 23.9], [6.659, 0.73, 20.206], [8.429, 8.717, 23.478], [10.172, 6.824, 17.667], [8.434, 4.721, 21.901], [1.433, 1.997, 22.081], [1.424, 9.969, 21.893], [2.124, 1.041, 17.346], [6.681, 10.009, 23.85], [4.774, 2.969, 18.14], [4.934, 9.97, 21.894], [10.183, 4.755, 23.858], [5.0, 9.91, 19.82], [3.178, 2.309, 23.907], [10.098, 5.529, 20.249], [2.615, 0.019, 13.164], [4.924, 4.719, 21.901], [4.928, 3.462, 23.482], [4.275, 5.63, 15.03], [6.679, 4.756, 23.852], [3.88, 1.704, 16.828], [6.577, 0.005, 16.346], [0.23, 5.124, 16.772], [2.873, 3.346, 19.964], [8.427, 7.246, 22.089], [10.18, 0.878, 22.374], [6.678, 2.316, 23.903], [1.429, 8.713, 23.478], [6.678, 0.88, 22.375], [3.181, 7.563, 23.909], [10.178, 10.007, 23.849], [8.43, 1.997, 22.087], [8.448, 2.918, 18.697], [3.465, 0.674, 20.286], [1.431, 3.462, 23.479], [1.429, 4.718, 21.898], [6.599, 2.09, 16.366], [8.441, 9.899, 19.669], [0.004, 0.446, 12.61], [1.379, 5.321, 15.149], [4.79, 8.142, 14.316], [1.629, 10.232, 19.453], [1.987, 5.569, 17.91], [10.035, 1.767, 17.51], [4.63, 0.33, 15.405], [10.316, 6.139, 13.276], [7.814, 5.418, 17.793], [2.167, 7.471, 13.081], [8.317, 10.23, 12.575], [9.28, 6.095, 15.347], [4.697, 1.487, 13.172], [9.602, 3.536, 16.095], [4.705, 7.568, 16.813], [2.247, 2.186, 12.099], [7.812, 4.477, 15.604], [2.814, 9.019, 14.905]]}, "structure_after_r2SCAN": {"cell_angstrom": [10.5, 10.5, 29.0], "elements": "O O Si O O O O O O Si Si O Si Si Si O O O Si O O O Si O O O Si Si O O Si O O O Si O Si O O Si O O O O O Si O Si O Si Si O O Si Si Si O O O O O Si O O O O Si Si O O O O Hf Hf O Hf O O Hf O Hf O O Hf Hf O Hf O Hf O O O O O O Hf O O O O O Hf O Hf O O Hf Hf O O Hf O O O O O O O O O Hf O O O O Hf O O Hf Hf Hf O O Hf O Hf Hf O O O O O Hf O O Lu O O O Pm O Pm O Pm O O Pm O Pm O O O Lu Pm", "tags": "10000100011111010100010000011110100100011101110110011100100100010010101011121212111122212122221111112211112121212221212212112212111122222222112211111111111111111111", "positions_angstrom": [[5.176, 4.352, 10.027], [2.27, 1.735, 8.281], [4.449, 5.534, 6.083], [8.019, 7.15, 5.091], [8.524, 3.012, 6.315], [10.31, 5.51, 10.327], [5.318, 6.712, 5.342], [0.569, 9.319, 8.531], [6.514, 10.289, 7.581], [2.857, 0.719, 9.463], [1.644, 3.654, 11.423], [5.805, 8.933, 9.644], [0.545, 8.943, 16.88], [3.105, 7.573, 11.577], [6.81, 8.898, 8.398], [6.534, 5.28, 12.036], [5.598, 1.404, 5.718], [8.339, 9.045, 9.044], [6.651, 0.181, 5.983], [6.735, 7.722, 7.288], [9.37, 0.597, 7.734], [1.516, 4.664, 12.663], [8.494, 4.187, 7.428], [1.124, 5.967, 8.206], [9.398, 8.479, 6.782], [2.342, 7.92, 7.06], [1.857, 1.486, 6.693], [9.684, 3.972, 10.056], [4.315, 0.844, 10.222], [2.246, 4.537, 10.17], [7.613, 4.059, 12.271], [7.057, 4.287, 8.128], [0.259, 3.04, 10.81], [2.818, 5.676, 5.989], [5.484, 4.293, 8.473], [10.613, 10.115, 17.912], [4.62, 2.615, 6.216], [8.17, 0.663, 5.546], [8.886, 5.684, 7.012], [5.428, 7.251, 14.983], [4.227, 4.105, 12.494], [4.251, 6.456, 11.38], [1.88, 10.378, 6.461], [8.702, 4.67, 13.299], [6.894, 2.705, 12.753], [1.346, 5.846, 9.781], [4.791, 5.529, 7.678], [1.613, 0.838, 12.139], [3.809, 8.985, 11.258], [1.972, 9.331, 7.694], [1.638, 6.504, 6.74], [8.272, 3.824, 10.771], [2.197, 8.895, 16.856], [5.04, 5.067, 11.483], [9.27, 1.555, 6.411], [6.573, 7.714, 5.669], [1.92, 7.185, 10.464], [0.367, 1.914, 6.134], [4.869, 4.063, 5.483], [6.066, 10.488, 11.838], [4.868, 2.918, 7.817], [9.285, 6.987, 6.129], [3.149, 9.836, 8.686], [6.97, 6.857, 15.334], [9.59, 3.572, 8.456], [6.321, 9.27, 5.196], [5.05, 9.902, 10.748], [9.541, 9.507, 8.038], [1.724, 0.416, 10.559], [3.066, 2.214, 5.896], [9.011, 8.286, 13.022], [0.346, 6.641, 5.738], [5.047, 4.914, 19.476], [8.78, 5.14, 19.496], [10.577, 1.297, 19.871], [3.629, 1.473, 22.065], [3.908, 9.197, 19.038], [8.878, 10.565, 21.586], [3.642, 7.584, 17.935], [7.127, 8.16, 23.6], [8.649, 8.379, 15.021], [7.542, 9.057, 16.623], [5.392, 6.442, 18.062], [7.034, 2.625, 18.313], [10.628, 6.72, 22.076], [3.624, 5.346, 23.55], [8.882, 4.056, 23.173], [5.611, 0.913, 17.69], [5.38, 9.308, 23.17], [7.394, 6.636, 19.868], [1.88, 7.837, 21.784], [5.377, 2.591, 21.78], [5.379, 7.839, 21.782], [3.626, 10.597, 23.533], [8.347, 1.047, 17.532], [7.123, 7.44, 18.006], [6.87, 4.096, 19.717], [3.543, 3.132, 15.004], [7.007, 9.142, 19.165], [7.95, 10.386, 14.441], [10.627, 8.159, 23.599], [3.629, 6.72, 22.076], [10.509, 9.193, 15.363], [1.889, 5.266, 19.492], [3.574, 6.565, 19.873], [0.723, 4.31, 18.17], [7.128, 6.723, 22.074], [3.085, 4.817, 14.156], [10.632, 2.906, 23.593], [7.085, 1.269, 19.905], [8.879, 9.31, 23.171], [10.368, 7.583, 17.388], [8.884, 5.315, 21.594], [1.883, 2.59, 21.774], [1.874, 10.562, 21.586], [2.416, 1.64, 17.349], [7.131, 10.602, 23.542], [5.172, 3.55, 17.807], [5.384, 10.563, 21.587], [10.633, 5.349, 23.551], [5.416, 10.441, 19.534], [3.629, 2.903, 23.6], [10.543, 6.184, 19.972], [2.75, 0.265, 13.145], [5.374, 5.313, 21.594], [5.378, 4.056, 23.175], [4.597, 5.87, 14.768], [7.129, 5.349, 23.544], [4.169, 2.17, 16.703], [6.988, 0.577, 16.055], [0.368, 5.717, 16.662], [3.354, 3.973, 19.651], [8.877, 7.839, 21.782], [10.63, 1.471, 22.067], [7.128, 2.909, 23.596], [1.879, 9.306, 23.171], [7.128, 1.474, 22.068], [3.631, 8.157, 23.602], [10.628, 10.6, 23.542], [8.88, 2.59, 21.78], [8.876, 3.354, 18.574], [3.892, 1.223, 19.964], [1.881, 4.055, 23.172], [1.879, 5.311, 21.591], [7.097, 2.712, 16.091], [8.866, 10.467, 19.355], [0.089, 0.691, 12.551], [1.571, 5.774, 15.043], [5.126, 8.302, 13.816], [2.048, 10.728, 19.224], [2.201, 6.254, 17.682], [10.483, 2.292, 17.411], [5.0, 0.837, 15.192], [10.507, 6.376, 13.182], [8.39, 5.859, 17.565], [2.33, 7.571, 12.994], [8.475, 10.376, 12.346], [9.52, 6.515, 15.137], [4.764, 1.809, 13.067], [9.956, 3.984, 15.935], [4.684, 8.054, 16.243], [2.385, 2.343, 11.986], [8.069, 4.694, 15.462], [3.185, 9.138, 14.623]]}, "notes_on_the_results": {"known_limit": "Where our DFT code holds a lanthanide's 4f shell in the core, it uses pslibrary's PAW files with an added f projector. That projector was set by agreement with VASP, so a repeat in VASP isn't wholly independent. "}, "run_times": ["melt and quench of 2 cells with the learned potential PET-MAD, 64 runs (164 atoms): 3,929 to 6,379 s each on 4 vCPUs (AMD EPYC).", "r²SCAN relaxation in our DFT code, 128 runs (164 atoms): 197 to 1,053 s each on 16 vCPUs (AMD EPYC, Intel Xeon).", "HSE06 single point in our DFT code, 4 runs (164 atoms): 778 to 956 s each on 16 vCPUs (AMD EPYC, Intel Xeon)."]}